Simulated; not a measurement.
{"formula": "Ag2Au4Ga", "space_group": "Cmmm", "property": "relaxed structure and formation energy", "method": {"name": "r²SCAN", "program": "dft", "known_error": "On alloys and other crystals with few anions or none in our tests, it missed measured formation enthalpies by 0.05 eV per atom and volumes by 1.5% on average. Its competing phases and elements may have used any of our builds. Put on one zero, their energies agreed within 0.13 meV per atom in nine of ten, but about one magnetic run in fifty ended in another state."}, "notes": ["A learned potential took the relaxation's first steps, and DFT finished it. No distortion of lower symmetry was looked for, except any that an order of spins or orbitals brings, so the crystal may be unstable against one.", "The values with spin–orbit coupling rest on a further run, with no atom moved. All the others leave it out.", "The hull is built from a list of measured and predicted phases of these elements, in the same method. Most of those were relaxed by a learned potential and then loosely by DFT, which in a few left the potential's cell as it was.", "In our tests the cohesive energies of 22 transition metals missed by 0.4 eV per atom on average, and a compound carries its elements' errors in proportion.", "The states at the Fermi level are averaged over about 0.1 eV.", "A label such as Au1 counts that element's sites, in the structure's order.", "The formation energy is relative to fcc Ag, fcc Au and α-Ga.", "Our list of phases has no other structure of this formula, so none was compared."], "structure": {"cell": {"a": 7.702, "b": 8.159, "c": 4.071}, "sites": [["Ag", "4g", 0.1852, 0, 0], ["Au", "4f", 0.25, 0.25, 0.5], ["Au", "4i", 0, 0.2983, 0], ["Ga", "2c", 0.5, 0, 0.5]], "relaxed_in": "r²SCAN", "before_relaxation": {"source": "a calculated one from the Alexandria database", "space_group": "Cmmm", "cell": {"a": 7.746, "b": 8.179, "c": 4.178}, "sites": [["Ag", "4g", 0.1882, 0, 0], ["Au", "4f", 0.25, 0.25, 0.5], ["Au", "4i", 0, 0.2973, 0], ["Ga", "2c", 0.5, 0, 0.5]]}}, "values": {"formation_energy_eV_per_atom": -0.055, "energy_above_hull_meV_per_atom": 60, "cohesive_energy_eV_per_atom": 3.24, "band_gap_eV": 0.0, "states_at_fermi_level_per_eV_per_atom": 0.28, "unenhanced_sommerfeld_coefficient_mJ_per_K2_per_mol_of_atoms": 0.65, "density_g_per_cm3": 13.93, "volume_Å3_per_atom": 18.27, "magnetic_order": "none", "formation_energy_with_spin_orbit_eV_per_atom": -0.06, "band_gap_with_spin_orbit_eV": 0.0, "states_at_fermi_level_with_spin_orbit_per_eV_per_atom": 0.28, "dimensions_of_bonding": 3, "is_polar": false, "nearest_neighbours_Å": {"Au–Ga": 2.62, "Ag–Au": 2.82}, "neighbours": {"Ag": "8 Au (2 at 2.82, 4 at 2.92 and 2 at 2.93 Å), 1 Ag at 2.85 Å and 2 Ga at 3.17 Å", "Au1": "2 Ga at 2.80 Å, 4 Au at 2.83 Å and 4 Ag at 2.92 Å", "Au2": "2 Ga at 2.62 Å, 4 Ag (2 at 2.82 and 2 at 2.93 Å) and 4 Au at 2.83 Å", "Ga": "8 Au (4 at 2.62 and 4 at 2.80 Å) and 4 Ag at 3.17 Å [distorted cuboctahedron]"}, "lowest_mixture_of_other_formulas": [{"formula": "Ag2Au3", "space_group": "P4/m", "share_of_atoms": 0.357, "formation_energy_eV_per_atom": -0.071, "structure_is_from": "OQMD"}, {"formula": "Au3Ga2", "space_group": "Pnma", "share_of_atoms": 0.357, "formation_energy_eV_per_atom": -0.187, "structure_is_from": "Alexandria"}, {"formula": "AgAu", "space_group": "P4/mmm", "share_of_atoms": 0.286, "formation_energy_eV_per_atom": -0.079, "structure_is_by_analogy": true}], "energy_above_that_mixture_meV_per_atom": 60}, "notes_on_the_results": {"notes": ["No lower state came from starting with parallel spins."]}, "run_times": {"relaxation_and_ground_state": ["The learned potential PET-MAD, first guess at the structure, which DFT may not use (7 atoms): 13 s on 4 vCPUs (AMD EPYC).", "r²SCAN single point, 5 runs (7 atoms): from 9 s (64 k-points, spin-polarised) to 17 s (700 k-points) on 4 vCPUs (AMD EPYC), summing to 62 s.", "r²SCAN relaxation, 2 runs (7 atoms): 9 s (300 k-points, 6 steps) and 10 s (700 k-points, 5 steps) on 16 vCPUs (AMD EPYC).", "r²SCAN single point with band energies (7 atoms, 350 k-points, bands at 274 k-points): 9 s on 16 vCPUs (AMD EPYC).", "r²SCAN single point with density of states (7 atoms, 175 k-points, 1,400-point k-mesh for the density of states): 18 s on 4 vCPUs (AMD EPYC).", "r²SCAN+SOC single point with density of states (7 atoms, 175 k-points, 1,400-point k-mesh for the density of states): 26 s on 16 vCPUs (AMD EPYC).", "Together these used 21 vCPU-minutes."]}}